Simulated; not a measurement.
{"formula": "CeTiO4", "space_group": "P2/c", "property": "effective masses", "method": {"name": "r²SCAN without spin–orbit coupling or phonons, as the bare bands' conductivity masses, averaged over each edge's carriers at 300 K", "program": "The DFT code and BoltzTraP2 26.3.1"}, "notes": ["A carrier's mass is the harmonic mean over directions.", "The distance to the next band is the least at one k-point, among the states within 0.1 eV of the edge.", "Coordinates of k are in the reciprocal axes of the conventional cell.", "The remaining notes are on the crystal's structure and ground state.", "The gap in r²SCAN is typically 20 to 30% too narrow, by our tests."], "caution": "Some of these results are doubtful; see the notes after them.", "structure": {"cell": {"a": 5.06, "b": 5.446, "c": 5.286, "beta": 98.13}, "sites": [["Ce", "2e", 0, 0.2351, 0.25], ["Ti", "2f", 0.5, 0.6804, 0.25], ["O", "4g", 0.249, 0.0912, 0.6057], ["O", "4g", 0.2685, 0.4375, 0.9942]], "relaxed_in": "r²SCAN", "starting_structure": "a calculated one from the Alexandria database"}, "values": {"electron_mass_mₑ": 11, "electron_masses_by_direction_mₑ": {"at 19° from the normal to the bc plane": 5.0, "at 19° from c": 22, "along b": 28}, "electron_density_of_states_mass_mₑ": 12, "effective_density_of_conduction_states_at_300_K_per_cm3": 1.1e+21, "conduction_bottom_at": "zone-boundary point k = (0.5, 0, 0)", "distance_to_the_next_conduction_band_eV": 0.0, "hole_mass_mₑ": 1.6, "hole_masses_by_direction_mₑ": {"at 17° from c": 1.0, "at 17° from the normal to the bc plane": 2.2, "along b": 2.3}, "hole_density_of_states_mass_mₑ": 2.7, "effective_density_of_valence_states_at_300_K_per_cm3": 1.1e+20, "valence_top_at": "near k = (0.32, 0.5, −0.3)", "distance_to_the_next_valence_band_eV": 0.22}, "ground_state": {"method": "r²SCAN", "program": "dft", "energy_above_hull_meV_per_atom": 28, "magnetic_order": "none"}, "notes_on_the_results": {"notes": ["The gap of these bands, 1.88 eV, is well under HSE06's with spin–orbit coupling, 3.19, so their edges may be other states than the real ones, or have other shapes.", "The conduction band may be cerium's 4f, which r²SCAN misplaces."], "on_the_method": {"known_error": "We have no test on bands as narrow as its electrons', whose masses depend strongly on the functional, and whose real carriers often hop as small polarons."}}, "run_times": {"this_property": ["r²SCAN single point with band energies, 2 runs (12 atoms, 72 k-points): 9 s (bands at 1 k-point) and 23 s (bands at 111 k-points) on 4 vCPUs (Intel Xeon).", "r²SCAN single point with band energies, 4 runs (12 atoms, 72 k-points): from 7 s (bands at 258 k-points) to 13 s (bands at 320 k-points) on 16 vCPUs, summing to 39 s.", "BoltzTraP2, band interpolation and Boltzmann transport (12 atoms, 17 bands, 629 irreducible k-points): 18 s on 4 vCPUs (Intel Xeon).", "Together these used 14 vCPU-minutes."]}}